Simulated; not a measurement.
{"formula": "In3SnTe4", "space_group": "I4/mmm", "property": "plasma frequency and Fermi velocity", "method": {"name": "r²SCAN+rVV10", "program": "The DFT code and BoltzTraP2 26.3.1", "known_error": "In our tests on 28 metals, its plasma frequencies missed the measured ones by 13% in the median and were mostly too high, most of all in the magnets Fe and FeSn, at 1.7 and 2.6 times the measured."}, "notes": ["BoltzTraP2 interpolated the bands from 3848 irreducible k-points. The sums over the Fermi surface are at 300 K, without spin–orbit coupling. The plasma frequency is Drude's, unscreened. All electrons are taken to have one mean free path λ, which isn't calculated. Correlations that make electrons heavier are left out."], "structure": {"cell": {"a": 6.237, "c": 12.413}, "sites": [["In", "2a", 0, 0, 0], ["In", "4d", 0, 0.5, 0.25], ["Sn", "2b", 0, 0, 0.5], ["Te", "4c", 0, 0.5, 0], ["Te", "4e", 0, 0, 0.2487]], "relaxed_in": "r²SCAN+rVV10", "starting_structure": "a calculated one from the Alexandria database"}, "values": {"plasma_frequency_eV": 4.75, "rms_fermi_velocity_1e5_m_per_s": 8.36, "resistivity_times_mean_free_path_1e-16_ohm_m2": 19.2, "lowest_plasma_frequency_eV": 4.51, "highest_plasma_frequency_eV": 5.18, "resistivity_times_mean_free_path_along_best_axis_1e-16_ohm_m2": 17.6, "resistivity_times_mean_free_path_along_worst_axis_1e-16_ohm_m2": 20.2}, "ground_state": {"method": "r²SCAN+rVV10", "program": "dft", "energy_above_hull_meV_per_atom": 46, "magnetic_order": "none"}, "notes_on_the_results": {"notes": ["The plasma frequency is 4.51 eV in the ab plane and 5.18 along c, with a root mean square of 4.75. On their own k-mesh, these sums have 0.37 states per eV and atom at the Fermi level.", "The resistivity times λ is 20.2 × 10⁻¹⁶ Ω m² in the ab plane and 17.6 along c, with a harmonic mean of 19.2."]}, "run_times": {"this_property": ["r²SCAN+rVV10 single point with band energies (8 atoms, 200 k-points, bands at 46 k-points): 20 s on 4 vCPUs (AMD EPYC).", "r²SCAN+rVV10 single point with band energies, 9 runs (8 atoms, 200 k-points): from 10 s (bands at 89 k-points) to 50 s (bands at 1,924 k-points) on 16 vCPUs (AMD EPYC), summing to 4.0 min.", "BoltzTraP2, band interpolation and Boltzmann transport, 4 runs (8 atoms, 4 bands): from 7 s (288 irreducible k-points) to 15 s (1,352 irreducible k-points) on 4 vCPUs (AMD EPYC), summing to 38 s.", "BoltzTraP2, band interpolation and Boltzmann transport (8 atoms, 4 bands, 3,848 irreducible k-points): 1.7 min on 32 vCPUs (AMD EPYC).", "Together these used 2.1 vCPU-hours."]}}